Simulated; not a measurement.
{"material": "amorphous La₇₁Si₂₉ oxide", "family": "amorphous high-κ oxides", "design": {"base": "La", "second": "Si", "second_percent": 29, "third": null, "third_percent": 0, "fourth": null, "fourth_percent": 0, "nitrogen": 0}, "nominal_atomic_percent": {"La": 26.84, "O": 62.19, "Si": 10.96}, "method": "One cell of this glass, which learned potentials quenched from the melt and DFT then relaxed. One cell's values scatter about the glass's. Springs kept the hot anions from pairing. So fast a quench leaves more disorder than a real glass has, and the composition may really crystallise or unmix. VASP then calculated the cells in r²SCAN+rVV10 at one k-point, without spin. A cell counts as relaxed if no force is over 0.15 eV/Å. A learned potential proposes how the ions follow a strain or a field, and directions in which it slides are pinned. That can leave one cell's modulus a fifth too high. The moduli are Voigt's averages, an upper bound. Neighbours are counted within 1.32 times the cation's usual distance to its three nearest anions, and their means are over the cations. The mean bond length averages each kind of bond's median. The formation energy is from the elements' crystals and molecules, whose runs had their own cutoff and k-meshes, with no correction. The electrons' responses are plain r²SCAN's. The spectrum is of independent electrons on a finer mesh, with the empty bands raised by HSE06's shift. Tauc's line is fitted where α is 30,000 to 200,000 per cm, and no gap is given where it ends well below the cells' lowest transitions. The index is at 633 nm, from ε∞ in a finite field, with that spectrum's dispersion.", "check_against_measurements": {"summary": "Against measurements on dense films and bulk glasses of oxides and oxynitrides, this method's mean error, and its root-mean-square error in a change, were: density 1% low and 5% (45 cases); Young's modulus 18% low and 21% (29 cases); index 1% high and 3% (34 cases); dielectric constant κ 3% low and 37% (76 cases); Tauc gap 13% low and 23% (31 cases, and 1 with no value). Over amorphous materials of all sorts, they were 1% high and 2% for 50 bond lengths, and 1% high and 13% for 53 coordination numbers. No formation energy or thermal conductivity was compared.", "properties": {"density": {"bar": "met", "least_change_taken_as_resolved": "12%"}, "Young's modulus": {"bar": "missed, with an error in a change of 21% (23% among films), against a bar of 11% and 64% for predicting no change", "least_change_taken_as_resolved": "26%"}, "refractive index": {"bar": "missed, with an error in a change of 4.1% among films, against a bar of 3.5% and 19% for predicting no change", "least_change_taken_as_resolved": "7%"}, "dielectric constant κ": {"bar": "missed, with an error in a change of 37% (45% among films), against a bar of 15% and 90% for predicting no change", "least_change_taken_as_resolved": "57%"}, "Tauc gap": {"bar": "missed, with an error in a change of 23%, against a bar of 9% and 39% for predicting no change", "least_change_taken_as_resolved": "26%"}, "mean bond length": {"bar": "missed, with an error in a change of 2.7% among films, against a bar of 2% and 22% for predicting no change", "least_change_taken_as_resolved": "4%"}, "mean coordination number": {"bar": "missed, with an error in a change of 13% (15% among films), against a bar of 10% and 69% for predicting no change", "least_change_taken_as_resolved": "17%"}}}, "known_limit": "In the comparison with measurements, five of nine films with much La or Zr had a calculated κ of 1.6 to 1.8 times the measured one, though two of LaLuO₃ had a third too little. So a rise in κ that comes from adding either may not be real.", "atoms_in_the_cell": {"La": 28, "O": 64, "Si": 11}, "density_g_per_cm3": 5.405, "youngs_modulus_gpa": 66.373, "mean_coordination": 5.974, "mean_bond_length_angstrom": 2.319, "formation_energy_ev_per_atom": -3.549, "static_dielectric_constant": 18.242, "refractive_index": 1.932, "tauc_gap_ev": 5.225, "bulk_modulus_gpa": 65.735, "shear_modulus_gpa": 24.92, "electronic_dielectric_constant": 3.636, "hse06_gap_between_levels_at_gamma_ev": 4.848, "failures": [], "structure_from_the_learned_potential": {"cubic_cell_side_angstrom": 11.733, "positions_angstrom": {"La": [[0.946, 9.362, 7.097], [5.672, 5.275, 4.306], [3.583, 5.944, 1.612], [1.35, 5.153, 9.97], [8.938, 8.093, 4.929], [1.895, 9.711, 3.097], [1.291, 6.108, 4.461], [9.853, 7.971, 9.343], [0.347, 1.977, 7.805], [11.584, 0.774, 4.183], [7.365, 6.643, 0.381], [9.216, 2.64, 1.669], [4.991, 2.487, 10.879], [4.98, 2.113, 6.799], [7.655, 0.312, 3.988], [3.222, 11.293, 9.116], [7.305, 5.137, 7.716], [10.917, 6.481, 0.972], [0.881, 1.545, 11.652], [3.584, 7.304, 7.115], [6.84, 10.735, 7.627], [9.536, 9.819, 1.759], [9.041, 0.366, 10.407], [5.526, 8.998, 2.608], [9.384, 4.281, 4.674], [2.961, 8.398, 11.004], [3.26, 1.987, 2.804], [9.97, 4.039, 10.142]], "O": [[9.068, 4.937, 0.471], [9.506, 1.919, 4.014], [9.359, 8.018, 0.073], [7.738, 9.682, 3.445], [0.325, 4.155, 0.503], [11.213, 11.507, 6.56], [11.549, 4.382, 8.001], [5.533, 11.684, 5.699], [10.971, 5.794, 5.691], [0.744, 2.863, 9.885], [6.931, 11.153, 10.246], [2.667, 2.692, 7.402], [8.839, 3.404, 6.701], [0.904, 2.813, 5.462], [7.824, 6.024, 5.191], [11.116, 4.703, 2.904], [0.286, 2.255, 2.239], [7.887, 3.196, 9.118], [4.464, 10.47, 11.022], [10.364, 9.047, 6.741], [3.557, 2.998, 4.968], [1.965, 4.315, 2.647], [3.524, 4.459, 11.114], [8.645, 0.325, 1.804], [5.825, 8.971, 9.534], [7.384, 1.285, 7.34], [1.664, 6.728, 0.244], [10.142, 2.083, 11.419], [4.979, 6.601, 11.316], [4.767, 1.163, 8.957], [9.835, 1.734, 8.522], [5.801, 4.169, 6.339], [9.301, 10.752, 8.43], [8.645, 10.802, 5.879], [11.322, 10.468, 3.143], [0.793, 0.018, 9.443], [1.649, 10.373, 11.414], [1.663, 8.328, 5.169], [5.692, 6.911, 7.857], [10.808, 10.905, 11.347], [6.822, 2.651, 0.775], [3.458, 8.509, 1.649], [2.823, 9.015, 8.557], [3.162, 1.732, 0.384], [0.132, 9.183, 9.542], [3.052, 11.156, 6.594], [1.99, 0.213, 3.369], [6.078, 6.818, 2.366], [3.633, 6.394, 3.956], [6.585, 9.2, 0.405], [10.985, 6.127, 10.379], [4.927, 3.916, 2.217], [9.624, 6.107, 7.906], [2.325, 5.051, 6.185], [7.539, 6.889, 9.729], [7.36, 3.663, 3.176], [4.017, 10.097, 4.178], [0.492, 6.938, 7.758], [10.04, 7.718, 2.996], [5.721, 1.545, 2.977], [3.38, 6.303, 9.287], [4.969, 9.308, 6.535], [5.543, 4.546, 9.553], [7.738, 8.537, 7.762]], "Si": [[0.516, 3.863, 2.082], [11.13, 5.803, 7.323], [8.482, 2.334, 7.853], [6.219, 2.923, 2.256], [9.885, 10.613, 6.915], [4.451, 5.497, 10.234], [5.992, 9.992, 10.864], [2.339, 3.428, 5.972], [0.358, 10.482, 10.443], [4.307, 10.556, 5.711], [6.67, 7.832, 8.739]]}}, "structure_relaxed_by_dft": {"cubic_cell_side_angstrom": 11.707, "positions_angstrom": {"La": [[0.942, 9.352, 7.134], [5.664, 5.26, 4.29], [3.572, 5.947, 1.605], [1.354, 5.08, 9.979], [8.924, 8.081, 4.946], [1.877, 9.692, 3.115], [1.27, 6.122, 4.441], [9.848, 7.947, 9.317], [0.351, 1.952, 7.801], [11.573, 0.776, 4.206], [7.335, 6.643, 0.351], [9.221, 2.625, 1.657], [5.006, 2.494, 10.83], [4.948, 2.096, 6.75], [7.64, 0.31, 3.988], [3.22, 11.277, 9.103], [7.293, 5.127, 7.688], [10.89, 6.45, 0.966], [0.897, 1.484, 11.648], [3.56, 7.287, 7.082], [6.813, 10.727, 7.619], [9.516, 9.796, 1.748], [8.998, 0.361, 10.41], [5.498, 8.99, 2.577], [9.363, 4.263, 4.67], [2.85, 8.403, 10.989], [3.254, 1.985, 2.791], [9.9, 4.039, 10.096]], "O": [[9.019, 4.919, 0.442], [9.492, 1.913, 4.015], [9.336, 8.006, 0.065], [7.713, 9.663, 3.438], [0.329, 4.13, 0.486], [11.187, 11.479, 6.561], [11.555, 4.355, 8.022], [5.532, 11.671, 5.675], [10.961, 5.751, 5.69], [0.872, 2.777, 9.866], [6.87, 11.192, 10.234], [2.658, 2.701, 7.391], [8.881, 3.414, 6.715], [0.875, 2.796, 5.461], [7.804, 6.022, 5.189], [11.068, 4.661, 2.885], [0.338, 2.232, 2.236], [7.82, 3.161, 9.087], [4.422, 10.398, 10.998], [10.347, 9.013, 6.766], [3.53, 3.001, 4.943], [1.965, 4.335, 2.647], [3.522, 4.475, 11.115], [8.634, 0.332, 1.778], [5.861, 8.993, 9.467], [7.381, 1.282, 7.24], [1.612, 6.723, 0.325], [10.138, 2.087, 11.372], [4.932, 6.656, 11.281], [4.791, 1.136, 8.906], [9.8, 1.705, 8.521], [5.828, 4.126, 6.301], [9.276, 10.699, 8.45], [8.629, 10.768, 5.876], [11.286, 10.476, 3.12], [0.752, 11.652, 9.335], [1.643, 10.463, 11.411], [1.653, 8.327, 5.199], [5.658, 6.887, 7.816], [10.759, 10.856, 11.315], [6.806, 2.636, 0.744], [3.407, 8.504, 1.653], [2.828, 9.012, 8.551], [3.179, 1.731, 0.383], [0.203, 9.065, 9.633], [3.04, 11.164, 6.567], [1.986, 0.215, 3.379], [6.052, 6.805, 2.34], [3.638, 6.405, 3.986], [6.594, 9.203, 0.395], [10.96, 6.092, 10.357], [4.915, 3.912, 2.197], [9.606, 6.052, 7.912], [2.29, 5.056, 6.161], [7.527, 6.889, 9.671], [7.359, 3.638, 3.157], [4.022, 10.088, 4.156], [0.483, 6.936, 7.759], [10.076, 7.705, 2.997], [5.71, 1.532, 2.965], [3.333, 6.279, 9.254], [4.947, 9.306, 6.542], [5.552, 4.574, 9.557], [7.719, 8.511, 7.659]], "Si": [[0.528, 3.848, 2.071], [11.123, 5.772, 7.325], [8.46, 2.315, 7.824], [6.208, 2.912, 2.233], [9.858, 10.583, 6.925], [4.432, 5.519, 10.212], [5.969, 9.98, 10.829], [2.314, 3.43, 5.959], [0.35, 10.451, 10.421], [4.296, 10.548, 5.693], [6.659, 7.825, 8.663]]}}, "run_times": ["melt and quench on the learned potential PET-MAD-S 1.6 (with VASP's single points, to correct its pressure), 6 runs (98 to 103 atoms): 5,985 to 9,061 s each on 4 vCPUs (AMD EPYC, Intel Xeon).", "r²SCAN+rVV10 relaxation in VASP, 6 runs (98 to 103 atoms): 505 to 1,500 s each on 16 vCPUs (AMD EPYC, Intel Xeon).", "r²SCAN response to a field in VASP, 4 runs (98 to 103 atoms): 2,466 to 3,856 s each on 16 vCPUs (AMD EPYC, Intel Xeon).", "r²SCAN+rVV10 force constants in VASP, 4 runs (98 to 103 atoms): 580 to 3,560 s each on 16 vCPUs (AMD EPYC, Intel Xeon).", "r²SCAN+rVV10 elastic constants in VASP, 6 runs (98 to 103 atoms): 1,673 to 3,250 s each on 16 vCPUs (AMD EPYC, Intel Xeon).", "HSE06 levels in VASP, 4 runs (98 to 103 atoms): 325 to 555 s each on 16 vCPUs (AMD EPYC, Intel Xeon).", "r²SCAN optical spectrum in VASP, 4 runs (98 to 103 atoms): 952 to 1,930 s each on 16 vCPUs (AMD EPYC)."]}